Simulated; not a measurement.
{"material": "amorphous Ti₀.₇Nb₀.₃O₂.₁₅ on GaAs", "family": "amorphous insulators on silicon, germanium and other cubic channels", "design": {"channel": "GaAs", "host": "Ti", "guest": "Nb", "share": 0.3, "nitrogen": 0}, "what": "one periodic stack of amorphous Ti₀.₇Nb₀.₃O₂.₁₅ and GaAs(001), with two interfaces", "formula": "Ga48Nb12Ti28As40O98", "method": "A stack is periodic, with two abrupt interfaces on GaAs(001), and has no native oxide, interlayer, hydrogen or fixed charge. Both of the channel's faces end in Ga. The insulator has just enough extra anions to take the electrons of the faces' cut bonds. The insulator was melted and quenched between the faces by the learned potential PET-MAD, with every mass set to 25 u, under restraints that keep the channel whole, its back bonds free of anions, the anions apart and the film unpolarised. Then r²SCAN relaxed it for up to about eight steps at one k-point, with the channel's inner planes held, and lined up the two sides by the potentials at their atoms. The insulator's edges are medians over 6 cells of the glass alone, which PET-MAD quenched and r²SCAN relaxed. They are from PBE0 with 1/ε∞ of exact exchange, in one snapshot of PET-MAD's zero-point and 300 K vibrations. The channel's edges are HSE06's at r²SCAN's lattice, with the valence edge raised as spin–orbit coupling raises r²SCAN's. The code is our DFT code, but for the channel's lattice and spin–orbit shift and the glass's ε∞, which are VASP's.", "check_against_measurements": {"summary": "This method failed its check, against internal photoemission from one group on 12 channels and photoemission from seven groups on silicon. Between channels, a change in the insulator's conduction edge over the channel's valence edge was 0.68 eV off (root mean square), where 0.5 was allowed and predicting no change gives 0.70. A change of insulator was 0.69 eV off for electrons, against 0.64, and 0.87 for holes, against 0.92. Without silica, both were about twice as far off as predicting no change. Against internal photoemission, the conduction edges of insulators other than silica lay 0.5 eV too low on silicon, on average, and 0.5 eV too high on germanium. Barriers for holes were 0.7 eV too high on average, and Al₂O₃'s and HfO₂'s on silicon 0.9 to 2.3 eV too high. Nine of the alloy channels weren't compared, SiGe among them. The channel's gap, which the barrier for electrons subtracts, is unchecked, as are the density, the permittivity and the bonds.", "properties": {}}, "caveats": ["The potential feels no long-range field, and it sets where the ions near the interface end up, and so the interface's dipole. Melting eight pairs again in r²SCAN moved their mean barriers by up to 0.7 eV, and the standard errors leave that out.", "A stack has a gap if r²SCAN gives it over 0.3 eV at its one k-point. The others are averaged in, and the mean is unsound if they are the majority.", "By our own rule, a cell is partly crystallised if its cations' strongest Bragg peak is over half a perfect crystal's. Glassy ones have 0.15 to 0.4 of it, and some lie between.", "The hybrid's gaps of these glasses can miss those of real films by about 2 eV either way. Silica's is 9.9 eV against a measured 8.9 (Afanas'ev and Stesmans, 2000)."], "this_stack": {"electron_barrier_ev": 0.553, "hole_barrier_ev": 3.262, "r2scan_gap_at_one_k_point_ev": 1.121}, "mean_of_all_stacks": {"electron_barrier_ev": 0.665, "hole_barrier_ev": 3.15, "percent_with_a_gap": 100.0}, "partly_crystallised": false, "strongest_bragg_peak_of_the_cations": 0.219, "mean_atom_of_the_channel_faces": {"bonds_to_insulator_anions": 2.125, "bonds_to_insulator_cations": 0.312, "bonds_along_the_face": 0.0, "share_with_under_four_bonds": 0.0}, "largest_force_left_ev_angstrom": 0.161, "quench_ps": 14.1, "structure_from_learned_potential": {"lattice_angstrom": [[11.336, 0.0, 0.0], [0.0, 11.336, 0.0], [0.0, 0.0, 35.528]], "sites_fractional": [["Ga", 0.957, 0.9563, 0.401], ["Ga", 0.2379, 0.2615, 0.4052], ["Ga", 0.9935, 0.5012, 0.3954], ["Ga", 0.2486, 0.7641, 0.3995], ["Ga", 0.4842, 0.981, 0.3981], ["Ga", 0.7844, 0.2985, 0.3979], ["Ga", 0.54, 0.5349, 0.3913], ["Ga", 0.7547, 0.7586, 0.3907], ["As", 0.1277, 0.377, 0.3589], ["As", 0.3668, 0.1294, 0.3644], ["As", 0.1163, 0.8761, 0.3597], ["As", 0.3709, 0.6273, 0.3605], ["As", 0.6325, 0.3789, 0.3566], ["As", 0.8758, 0.1272, 0.3636], ["As", 0.6215, 0.883, 0.3559], ["As", 0.8749, 0.6256, 0.3545], ["Ga", 0.0021, 0.2471, 0.3209], ["Ga", 0.249, 0.0029, 0.3209], ["Ga", 0.0017, 0.7498, 0.318], ["Ga", 0.2515, 0.4995, 0.3195], ["Ga", 0.4965, 0.2477, 0.3209], ["Ga", 0.753, 0.0087, 0.3198], ["Ga", 0.4966, 0.7509, 0.3191], ["Ga", 0.7522, 0.5021, 0.3163], ["As", 0.125, 0.125, 0.2792], ["As", 0.375, 0.375, 0.2792], ["As", 0.125, 0.625, 0.2792], ["As", 0.375, 0.875, 0.2792], ["As", 0.625, 0.125, 0.2792], ["As", 0.875, 0.375, 0.2792], ["As", 0.625, 0.625, 0.2792], ["As", 0.875, 0.875, 0.2792], ["Ga", 0.0, 0.0, 0.2393], ["Ga", 0.25, 0.25, 0.2393], ["Ga", 0.0, 0.5, 0.2393], ["Ga", 0.25, 0.75, 0.2393], ["Ga", 0.5, 0.0, 0.2393], ["Ga", 0.75, 0.25, 0.2393], ["Ga", 0.5, 0.5, 0.2393], ["Ga", 0.75, 0.75, 0.2393], ["As", 0.125, 0.375, 0.1994], ["As", 0.375, 0.125, 0.1994], ["As", 0.125, 0.875, 0.1994], ["As", 0.375, 0.625, 0.1994], ["As", 0.625, 0.375, 0.1994], ["As", 0.875, 0.125, 0.1994], ["As", 0.625, 0.875, 0.1994], ["As", 0.875, 0.625, 0.1994], ["Ga", 0.0, 0.25, 0.1595], ["Ga", 0.25, 0.0, 0.1595], ["Ga", 0.0, 0.75, 0.1595], ["Ga", 0.25, 0.5, 0.1595], ["Ga", 0.5, 0.25, 0.1595], ["Ga", 0.75, 0.0, 0.1595], ["Ga", 0.5, 0.75, 0.1595], ["Ga", 0.75, 0.5, 0.1595], ["As", 0.125, 0.125, 0.1197], ["As", 0.375, 0.375, 0.1197], ["As", 0.125, 0.625, 0.1197], ["As", 0.375, 0.875, 0.1197], ["As", 0.625, 0.125, 0.1197], ["As", 0.875, 0.375, 0.1197], ["As", 0.625, 0.625, 0.1197], ["As", 0.875, 0.875, 0.1197], ["Ga", 0.9984, 0.9974, 0.08], ["Ga", 0.2481, 0.2571, 0.0807], ["Ga", 0.0015, 0.4958, 0.0806], ["Ga", 0.2489, 0.7514, 0.0807], ["Ga", 0.5025, 0.0017, 0.0804], ["Ga", 0.7545, 0.2493, 0.0791], ["Ga", 0.5017, 0.5028, 0.0774], ["Ga", 0.7431, 0.7561, 0.0775], ["As", 0.1391, 0.3926, 0.0405], ["As", 0.3793, 0.1362, 0.043], ["As", 0.1309, 0.8814, 0.0406], ["As", 0.3707, 0.6356, 0.0385], ["As", 0.6439, 0.3836, 0.0372], ["As", 0.8764, 0.1207, 0.0385], ["As", 0.6312, 0.8989, 0.0375], ["As", 0.875, 0.6172, 0.0409], ["Ga", 0.0421, 0.2279, 0.0104], ["Ga", 0.2579, 0.0151, 0.0017], ["Ga", 0.0194, 0.7298, 0.0079], ["Ga", 0.2453, 0.5373, 0.9892], ["Ga", 0.5201, 0.2484, 0.0044], ["Ga", 0.7287, 0.0622, 0.9876], ["Ga", 0.4672, 0.8033, 0.0058], ["Ga", 0.7668, 0.5078, 0.9913], ["O", 0.3355, 0.1467, 0.9429], ["O", 0.53, 0.4935, 0.4421], ["O", 0.8368, 0.8799, 0.5283], ["O", 0.1238, 0.2108, 0.4383], ["Ti", 0.5924, 0.6647, 0.9323], ["O", 0.7625, 0.6676, 0.4791], ["Ti", 0.0179, 0.838, 0.6174], ["Ti", 0.07, 0.7371, 0.9274], ["O", 0.215, 0.5586, 0.8361], ["Ti", 0.6888, 0.3825, 0.5539], ["Ti", 0.5312, 0.0059, 0.6401], ["O", 0.1598, 0.0435, 0.6859], ["Nb", 0.9107, 0.5061, 0.898], ["O", 0.3825, 0.8547, 0.4141], ["O", 0.8607, 0.4913, 0.8492], ["O", 0.5294, 0.7615, 0.4775], ["O", 0.71, 0.2416, 0.7223], ["O", 0.286, 0.9285, 0.8981], ["O", 0.3779, 0.9815, 0.654], ["O", 0.5098, 0.994, 0.4505], ["O", 0.1944, 0.2751, 0.8945], ["O", 0.1541, 0.1307, 0.9845], ["O", 0.3596, 0.0591, 0.8309], ["O", 0.5288, 0.1177, 0.6035], ["Nb", 0.4194, 0.2096, 0.8355], ["O", 0.3422, 0.3367, 0.436], ["O", 0.4841, 0.2329, 0.8832], ["Nb", 0.4321, 0.4495, 0.9283], ["O", 0.5282, 0.7936, 0.9576], ["O", 0.2877, 0.5668, 0.4593], ["Ti", 0.7145, 0.8599, 0.5813], ["Ti", 0.7869, 0.2632, 0.4852], ["O", 0.3354, 0.4808, 0.8862], ["Nb", 0.2638, 0.0415, 0.5364], ["O", 0.6345, 0.7494, 0.5549], ["O", 0.5297, 0.2379, 0.7975], ["O", 0.6003, 0.4959, 0.5754], ["O", 0.1268, 0.6481, 0.9743], ["O", 0.5102, 0.9966, 0.9124], ["O", 0.2984, 0.7877, 0.8349], ["O", 0.4289, 0.086, 0.5291], ["O", 0.9079, 0.6061, 0.5388], ["Ti", 0.9008, 0.229, 0.6017], ["Ti", 0.4845, 0.1469, 0.9308], ["O", 0.6132, 0.8839, 0.6199], ["O", 0.0276, 0.8818, 0.9116], ["Ti", 0.0286, 0.1503, 0.4722], ["O", 0.7049, 0.2005, 0.5272], ["O", 0.8569, 0.1029, 0.4829], ["O", 0.7261, 0.0735, 0.7828], ["O", 0.103, 0.0749, 0.5086], ["Nb", 0.433, 0.4631, 0.5593], ["O", 0.3203, 0.4079, 0.5926], ["Nb", 0.1848, 0.4111, 0.8557], ["O", 0.8304, 0.3567, 0.5783], ["O", 0.3504, 0.9017, 0.9767], ["O", 0.0505, 0.9073, 0.7471], ["O", 0.7689, 0.419, 0.5097], ["Ti", 0.198, 0.2533, 0.9439], ["Ti", 0.8765, 0.7326, 0.5082], ["O", 0.9777, 0.1191, 0.9142], ["O", 0.037, 0.5096, 0.4828], ["O", 0.8611, 0.8336, 0.6018], ["O", 0.3591, 0.4048, 0.5165], ["O", 0.4423, 0.7295, 0.8959], ["Ti", 0.1399, 0.6318, 0.4667], ["Nb", 0.9719, 0.0322, 0.8698], ["Ti", 0.4091, 0.8867, 0.4663], ["Nb", 0.8424, 0.8433, 0.923], ["O", 0.3865, 0.6331, 0.5642], ["O", 0.2808, 0.9837, 0.4806], ["O", 0.0466, 0.2718, 0.6129], ["Nb", 0.2321, 0.047, 0.6368], ["O", 0.9528, 0.2931, 0.4952], ["O", 0.4954, 0.3129, 0.9551], ["O", 0.8461, 0.8562, 0.4179], ["O", 0.3023, 0.317, 0.8266], ["O", 0.921, 0.155, 0.84], ["Nb", 0.0248, 0.9536, 0.7023], ["O", 0.7933, 0.3173, 0.7989], ["O", 0.5733, 0.1139, 0.9773], ["O", 0.8909, 0.4005, 0.418], ["O", 0.8988, 0.1071, 0.5668], ["O", 0.0838, 0.4082, 0.5553], ["O", 0.2648, 0.3907, 0.9601], ["Nb", 0.6865, 0.2161, 0.7746], ["Ti", 0.388, 0.4495, 0.4667], ["Ti", 0.4969, 0.7132, 0.5318], ["O", 0.6527, 0.607, 0.9744], ["O", 0.255, 0.2009, 0.6264], ["O", 0.3961, 0.5726, 0.9589], ["Ti", 0.901, 0.3239, 0.8366], ["O", 0.0554, 0.3583, 0.8267], ["O", 0.8821, 0.0453, 0.7014], ["Ti", 0.1867, 0.3055, 0.587], ["O", 0.842, 0.9299, 0.8752], ["O", 0.0337, 0.9922, 0.4466], ["O", 0.6415, 0.6551, 0.4125], ["O", 0.8452, 0.459, 0.9473], ["Ti", 0.6141, 0.6299, 0.465], ["O", 0.0343, 0.2971, 0.961], ["O", 0.1088, 0.9826, 0.8438], ["O", 0.7114, 0.2568, 0.4427], ["O", 0.5254, 0.5646, 0.5087], ["O", 0.867, 0.3191, 0.889], ["O", 0.2233, 0.1989, 0.5523], ["O", 0.67, 0.0043, 0.5556], ["O", 0.2881, 0.9876, 0.5845], ["O", 0.77, 0.9512, 0.9522], ["Ti", 0.2363, 0.7458, 0.5539], ["O", 0.9437, 0.6724, 0.9019], ["Ti", 0.3097, 0.6632, 0.8679], ["O", 0.3802, 0.8263, 0.5251], ["Ti", 0.2614, 0.9367, 0.8491], ["O", 0.0142, 0.765, 0.4836], ["O", 0.7219, 0.7348, 0.9113], ["O", 0.1335, 0.7491, 0.5949], ["Ti", 0.7602, 0.1357, 0.6865], ["O", 0.5687, 0.5144, 0.9087], ["O", 0.081, 0.985, 0.6178], ["O", 0.067, 0.469, 0.8954], ["O", 0.2017, 0.6962, 0.9019], ["O", 0.1605, 0.8859, 0.5327], ["Nb", 0.9629, 0.4501, 0.5237], ["Ti", 0.1234, 0.9014, 0.4805], ["O", 0.7862, 0.1984, 0.9616], ["Ti", 0.5544, 0.1378, 0.554], ["O", 0.0129, 0.8209, 0.6688], ["Ti", 0.8128, 0.0445, 0.53], ["O", 0.9356, 0.7763, 0.9651], ["O", 0.2117, 0.7878, 0.4526], ["O", 0.6262, 0.0553, 0.6777], ["O", 0.1809, 0.6501, 0.522], ["Ti", 0.4175, 0.8743, 0.9249], ["O", 0.8104, 0.1999, 0.6426], ["Ti", 0.9015, 0.2514, 0.9347], ["O", 0.0901, 0.6142, 0.4182], ["O", 0.5357, 0.3049, 0.5546]]}, "structure_after_r2scan": {"lattice_angstrom": [[11.336, 0.0, 0.0], [0.0, 11.336, 0.0], [0.0, 0.0, 35.528]], "sites_fractional": [["Ga", 0.9555, 0.9484, 0.3992], ["Ga", 0.2387, 0.2529, 0.4042], ["Ga", 0.9848, 0.488, 0.3933], ["Ga", 0.2593, 0.7678, 0.3973], ["Ga", 0.4891, 0.9822, 0.3985], ["Ga", 0.7784, 0.2889, 0.3986], ["Ga", 0.5377, 0.5301, 0.3891], ["Ga", 0.7525, 0.7545, 0.3897], ["As", 0.1271, 0.3704, 0.3587], ["As", 0.3676, 0.1248, 0.364], ["As", 0.1179, 0.8739, 0.3589], ["As", 0.3709, 0.6251, 0.3594], ["As", 0.6314, 0.3731, 0.356], ["As", 0.8745, 0.1228, 0.3638], ["As", 0.6213, 0.882, 0.3555], ["As", 0.8729, 0.6215, 0.354], ["Ga", 0.9998, 0.2442, 0.3205], ["Ga", 0.2484, 0.0013, 0.3201], ["Ga", 0.0005, 0.7474, 0.3177], ["Ga", 0.2481, 0.4969, 0.3191], ["Ga", 0.4949, 0.2455, 0.3202], ["Ga", 0.7528, 0.0072, 0.3192], ["Ga", 0.4965, 0.7501, 0.3185], ["Ga", 0.7498, 0.499, 0.316], ["As", 0.125, 0.125, 0.2792], ["As", 0.375, 0.375, 0.2792], ["As", 0.125, 0.625, 0.2792], ["As", 0.375, 0.875, 0.2792], ["As", 0.625, 0.125, 0.2792], ["As", 0.875, 0.375, 0.2792], ["As", 0.625, 0.625, 0.2792], ["As", 0.875, 0.875, 0.2792], ["Ga", 0.0, 0.0, 0.2393], ["Ga", 0.25, 0.25, 0.2393], ["Ga", 0.0, 0.5, 0.2393], ["Ga", 0.25, 0.75, 0.2393], ["Ga", 0.5, 0.0, 0.2393], ["Ga", 0.75, 0.25, 0.2393], ["Ga", 0.5, 0.5, 0.2393], ["Ga", 0.75, 0.75, 0.2393], ["As", 0.125, 0.375, 0.1994], ["As", 0.375, 0.125, 0.1994], ["As", 0.125, 0.875, 0.1994], ["As", 0.375, 0.625, 0.1994], ["As", 0.625, 0.375, 0.1994], ["As", 0.875, 0.125, 0.1994], ["As", 0.625, 0.875, 0.1994], ["As", 0.875, 0.625, 0.1994], ["Ga", 0.0, 0.25, 0.1595], ["Ga", 0.25, 0.0, 0.1595], ["Ga", 0.0, 0.75, 0.1595], ["Ga", 0.25, 0.5, 0.1595], ["Ga", 0.5, 0.25, 0.1595], ["Ga", 0.75, 0.0, 0.1595], ["Ga", 0.5, 0.75, 0.1595], ["Ga", 0.75, 0.5, 0.1595], ["As", 0.125, 0.125, 0.1197], ["As", 0.375, 0.375, 0.1197], ["As", 0.125, 0.625, 0.1197], ["As", 0.375, 0.875, 0.1197], ["As", 0.625, 0.125, 0.1197], ["As", 0.875, 0.375, 0.1197], ["As", 0.625, 0.625, 0.1197], ["As", 0.875, 0.875, 0.1197], ["Ga", 0.9989, 0.9963, 0.0803], ["Ga", 0.2497, 0.2549, 0.0808], ["Ga", 0.0018, 0.4952, 0.081], ["Ga", 0.2496, 0.7493, 0.0808], ["Ga", 0.503, 0.0002, 0.0807], ["Ga", 0.7553, 0.2471, 0.0794], ["Ga", 0.5024, 0.5007, 0.0775], ["Ga", 0.7455, 0.7525, 0.0778], ["As", 0.1351, 0.3862, 0.0405], ["As", 0.3758, 0.1288, 0.0431], ["As", 0.1269, 0.8748, 0.0407], ["As", 0.3684, 0.6285, 0.039], ["As", 0.6406, 0.3754, 0.0369], ["As", 0.8735, 0.1152, 0.0391], ["As", 0.6292, 0.8917, 0.0379], ["As", 0.8707, 0.6086, 0.0409], ["Ga", 0.0383, 0.2194, 0.0111], ["Ga", 0.2547, 0.0058, 0.0022], ["Ga", 0.0159, 0.7215, 0.0087], ["Ga", 0.2402, 0.523, 0.991], ["Ga", 0.5168, 0.2367, 0.0046], ["Ga", 0.7229, 0.0457, 0.9895], ["Ga", 0.4638, 0.7949, 0.0069], ["Ga", 0.7672, 0.4906, 0.9909], ["O", 0.3284, 0.1309, 0.9442], ["O", 0.5326, 0.4831, 0.4394], ["O", 0.8336, 0.8532, 0.5275], ["O", 0.1289, 0.1952, 0.4381], ["Ti", 0.5834, 0.6466, 0.933], ["O", 0.7651, 0.6417, 0.4766], ["Ti", 0.0127, 0.8, 0.6156], ["Ti", 0.0592, 0.7185, 0.9284], ["O", 0.2134, 0.5361, 0.8355], ["Ti", 0.6789, 0.3496, 0.5575], ["Ti", 0.5275, 0.9677, 0.6394], ["O", 0.1545, 0.9901, 0.6867], ["Nb", 0.9039, 0.4868, 0.8961], ["O", 0.3898, 0.8542, 0.4157], ["O", 0.8602, 0.471, 0.8469], ["O", 0.5346, 0.7536, 0.4781], ["O", 0.7174, 0.1778, 0.7247], ["O", 0.273, 0.907, 0.9011], ["O", 0.3736, 0.9482, 0.6529], ["O", 0.5182, 0.9939, 0.4513], ["O", 0.1904, 0.2584, 0.8945], ["O", 0.1485, 0.1201, 0.9857], ["O", 0.3506, 0.0369, 0.834], ["O", 0.5315, 0.0862, 0.6048], ["Nb", 0.4167, 0.1847, 0.8362], ["O", 0.345, 0.3263, 0.4349], ["O", 0.4793, 0.2112, 0.8836], ["Nb", 0.425, 0.4325, 0.9292], ["O", 0.5215, 0.7763, 0.9586], ["O", 0.2924, 0.5573, 0.4552], ["Ti", 0.7103, 0.8274, 0.5792], ["Ti", 0.7862, 0.2378, 0.487], ["O", 0.3257, 0.4617, 0.8875], ["Nb", 0.2592, 0.0136, 0.5362], ["O", 0.637, 0.7149, 0.5523], ["O", 0.5311, 0.1973, 0.7985], ["O", 0.5873, 0.4688, 0.5744], ["O", 0.1234, 0.6385, 0.9753], ["O", 0.4999, 0.9783, 0.913], ["O", 0.287, 0.7694, 0.8359], ["O", 0.4268, 0.0525, 0.5299], ["O", 0.9124, 0.5839, 0.5363], ["Ti", 0.8886, 0.1871, 0.6056], ["Ti", 0.4781, 0.1284, 0.9321], ["O", 0.6018, 0.8466, 0.6163], ["O", 0.0165, 0.8639, 0.9128], ["Ti", 0.0317, 0.1322, 0.4707], ["O", 0.6976, 0.1713, 0.5274], ["O", 0.8559, 0.0806, 0.4836], ["O", 0.7325, 0.0364, 0.7916], ["O", 0.1048, 0.0559, 0.5076], ["Nb", 0.4218, 0.4354, 0.5595], ["O", 0.309, 0.3785, 0.5926], ["Nb", 0.1825, 0.3881, 0.8552], ["O", 0.7858, 0.3046, 0.5916], ["O", 0.3475, 0.89, 0.9781], ["O", 0.062, 0.8297, 0.745], ["O", 0.7801, 0.387, 0.517], ["Ti", 0.1919, 0.2382, 0.9446], ["Ti", 0.8776, 0.7095, 0.5061], ["O", 0.9715, 0.1086, 0.9156], ["O", 0.0474, 0.4844, 0.4807], ["O", 0.8549, 0.7991, 0.6005], ["O", 0.3571, 0.3887, 0.5147], ["O", 0.429, 0.7112, 0.8974], ["Ti", 0.1411, 0.616, 0.4627], ["Nb", 0.9642, 0.0153, 0.8731], ["Ti", 0.4227, 0.883, 0.467], ["Nb", 0.8302, 0.8243, 0.924], ["O", 0.3826, 0.6064, 0.5626], ["O", 0.2812, 0.9619, 0.4801], ["O", 0.0314, 0.2463, 0.6122], ["Nb", 0.2236, 0.0097, 0.6374], ["O", 0.9529, 0.2718, 0.4924], ["O", 0.4908, 0.2965, 0.955], ["O", 0.8462, 0.8486, 0.4173], ["O", 0.3033, 0.2962, 0.8266], ["O", 0.9176, 0.1348, 0.8413], ["Nb", 0.0267, 0.8893, 0.7025], ["O", 0.7896, 0.2866, 0.7985], ["O", 0.5671, 0.0991, 0.9781], ["O", 0.8839, 0.392, 0.4177], ["O", 0.8922, 0.0783, 0.5667], ["O", 0.0775, 0.3788, 0.5548], ["O", 0.2593, 0.375, 0.9606], ["Nb", 0.6892, 0.1731, 0.7774], ["Ti", 0.3912, 0.4404, 0.4649], ["Ti", 0.4941, 0.6897, 0.5303], ["O", 0.656, 0.5913, 0.9732], ["O", 0.2363, 0.1654, 0.6285], ["O", 0.3945, 0.5555, 0.9603], ["Ti", 0.8984, 0.3017, 0.8361], ["O", 0.0538, 0.3338, 0.8259], ["O", 0.8774, 0.9691, 0.7072], ["Ti", 0.1758, 0.2756, 0.5877], ["O", 0.8315, 0.9166, 0.8776], ["O", 0.0341, 0.9775, 0.4454], ["O", 0.6355, 0.6526, 0.4109], ["O", 0.8418, 0.432, 0.9468], ["Ti", 0.6138, 0.6189, 0.4627], ["O", 0.0298, 0.2847, 0.9615], ["O", 0.1001, 0.9644, 0.8462], ["O", 0.7111, 0.2455, 0.4446], ["O", 0.5204, 0.5488, 0.5046], ["O", 0.8607, 0.3016, 0.8881], ["O", 0.2221, 0.1716, 0.5538], ["O", 0.6644, 0.9723, 0.5542], ["O", 0.277, 0.9577, 0.5847], ["O", 0.7621, 0.9326, 0.9539], ["Ti", 0.2358, 0.7225, 0.5516], ["O", 0.9303, 0.6526, 0.9035], ["Ti", 0.2992, 0.644, 0.8684], ["O", 0.3782, 0.8048, 0.5261], ["Ti", 0.2507, 0.916, 0.852], ["O", 0.0134, 0.7458, 0.4817], ["O", 0.7072, 0.7215, 0.9099], ["O", 0.1306, 0.7193, 0.5922], ["Ti", 0.7626, 0.0665, 0.6906], ["O", 0.5604, 0.4973, 0.9088], ["O", 0.0703, 0.9487, 0.6185], ["O", 0.0596, 0.4509, 0.8937], ["O", 0.1855, 0.6732, 0.9008], ["O", 0.1565, 0.8634, 0.5306], ["Nb", 0.968, 0.4291, 0.5204], ["Ti", 0.1227, 0.8822, 0.478], ["O", 0.7793, 0.1808, 0.9619], ["Ti", 0.5509, 0.1083, 0.5548], ["O", 0.0134, 0.7658, 0.6659], ["Ti", 0.8073, 0.0176, 0.5293], ["O", 0.9256, 0.7574, 0.9659], ["O", 0.2042, 0.7734, 0.448], ["O", 0.6234, 0.9981, 0.6788], ["O", 0.1819, 0.63, 0.5189], ["Ti", 0.4087, 0.856, 0.9265], ["O", 0.8248, 0.1279, 0.648], ["Ti", 0.8917, 0.2448, 0.9363], ["O", 0.0814, 0.5956, 0.4174], ["O", 0.5251, 0.2744, 0.5551]]}, "definitions": "The barrier for holes is the channel's valence edge less the insulator's, and that for electrons is the insulator's conduction edge less the channel's. By our own rule, the glass's valence edge passes over one filled level for every 20 anions, which in oxides usually puts it 0.2 to 0.7 eV under the highest, and with nitrogen can put it further. Its conduction edge passes over up to as many empty levels that are spread over fewer than ten atoms.", "run_times": ["r²SCAN and HSE06 on the channel's crystal in our DFT code (8 atoms): 46 s on 16 vCPUs (Intel Xeon).", "melt, quench and vibrations of the glass with PET-MAD, 6 runs (104 atoms): 1,478 to 1,916 s each on 4 vCPUs (AMD EPYC).", "r²SCAN relaxation of the glass in our DFT code, 6 runs (104 atoms): 357 to 1,342 s each on 16 vCPUs (AMD EPYC, Intel Xeon).", "levels of the glass in our DFT code, once with HSE06 and twice with dielectric-dependent PBE0, 6 runs (104 atoms): 288 to 648 s each on 16 vCPUs (AMD EPYC).", "melt and quench of the insulator on the channel with PET-MAD, 10 runs (226 atoms): 824 to 3,261 s each on 16 vCPUs (AMD EPYC).", "r²SCAN relaxation of the stack in our DFT code, 10 runs (226 atoms): 227 to 1,166 s each on 16 vCPUs (AMD EPYC, Intel Xeon)."]}